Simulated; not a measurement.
{"formula": "Cu3Sn", "space_group": "Fm-3m", "property": "vacancy", "of": {"defect": "Sn vacancy", "charge": 0}, "method": {"name": "r²SCAN supercell, relaxed in a fixed cell", "program": "dft", "known_error": "In 25 pure metals the vacancy's energy was 0.3 eV from the measured one on average and up to 1.1 eV off; no alloy or metallic compound was checked, and of magnetic compounds only two oxides, whose O vacancies were 0.3 and 0.9 eV too high."}, "notes": ["It is in a supercell of 64 atoms that repeats every 10.5 Å.", "The values leave out spin–orbit coupling.", "The remaining notes are on the crystal's structure and ground state.", "r²SCAN puts grey tin, the reference for Sn, about 0.1 eV per atom too far below white tin, the metal (against the real difference in Mehl et al., arXiv:2010.07168). So a metal's formation energy can be about 0.1 eV too high for each Sn atom, as our fit to measured intermetallics also finds, with a wide scatter. That changes its energy above the hull only where elemental Sn is a competing phase."], "caution": "Some of these results are doubtful; see the notes after them.", "structure": {"cell": {"a": 6.082}, "sites": [["Cu", "4a", 0, 0, 0], ["Cu", "8c", 0.25, 0.25, 0.25], ["Sn", "4b", 0.5, 0.5, 0.5]], "relaxed_in": "r²SCAN", "starting_structure": "a calculated one from the Materials Project"}, "values": {"formation_energy_with_its_atom_put_in_its_element_eV": -0.73, "the_same_with_no_atom_moved_eV": 1.6, "element_as": "grey Sn (space group Fd-3m)", "change_of_net_moment_muB": 0.0}, "ground_state": {"method": "r²SCAN", "program": "dft", "energy_above_hull_meV_per_atom": 89, "magnetic_order": "none"}, "notes_on_the_results": {"notes": ["Another defect let the crystal relax to a form that is 14 meV per atom lower, so the crystal is unstable at 0 K, and these numbers are for the undistorted form.", "Since its energy is below zero, the perfect crystal would give up some Sn to the element.", "Relaxing moves the nearest atoms: 14 Cu by between 0.50 Å inwards and 0.15 Å outwards. The distances that shorten by 0.4 Å or more, to under 3.6 Å, are 12 Cu–Cu from 3.04 to 2.46 Å and 12 Cu–Cu from 4.30 to 3.48 Å.", "The final run's finer k-points raised the vacancy's energy by 0.28 eV, which is included. A learned potential (PET-OMat) finds the crystal itself ready to distort, which may be its own error, so DFT started from the undistorted crystal. Other minima weren't looked for, and one may be lower.", "The remaining notes are on the crystal's structure and ground state.", "Another structure of this formula, one from the Materials Project in space group P6_3/mmc, lies 62 meV per atom below the crystal."]}, "run_times": {"this_property": ["The learned potential PET-OMat, relaxations of a supercell with a vacancy (63 atoms, 1 defect position): 24 s on 16 vCPUs (Intel Xeon).", "r²SCAN relaxation in a fixed cell, 2 runs (3×3×3 k-mesh): 28 s (64 atoms, 4 steps) and 46 s (63 atoms, 7 steps) on 16 vCPUs (AMD EPYC).", "r²SCAN single point, 4 runs (63 atoms): from 18 s (3×3×3 k-mesh) to 3.2 min (6×6×6 k-mesh) on 16 vCPUs, summing to 4.7 min.", "r²SCAN single point, 2 runs (4 atoms): 5 s (432 k-points) and 7 s (3,456 k-points) on 4 vCPUs (AMD EPYC).", "Together these used 1.7 vCPU-hours.", "Its runs, timed or not, include those on the perfect crystal, but not any shared ones behind its element's energy."]}}